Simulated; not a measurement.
{"formula": "LaScPd2Zn2", "space_group": "P-3m1", "property": "Bader charges", "method": {"name": "r²SCAN, with Bader's analysis of the density", "program": "our DFT code", "known_error": "In our tests on over 100 crystals, our DFT code's and VASP's mean charges of an element differed by 0.01 e in the median, and by about 0.3 e at most, in perchlorates, where our DFT code's match a calculation with all the electrons."}, "notes": ["A Bader charge is not an oxidation state: in a salt it's usually smaller, and in an alloy it also counts how the atoms share the space.", "Our own script averages the atoms' charges, and gives any maximum of the density on a bond between two like atoms of a non-metal or metalloid to those atoms.", "Electrons between the atoms, as in an electride, count as an atom's unless the density has a maximum there."], "values": {"mean_charges_e": {"La": 1.5, "Sc": 1.56, "Pd": -1.29, "Zn": -0.24}, "mean_basin_volumes_Å3": {"La": 23.6, "Sc": 11.2, "Pd": 24.6, "Zn": 17.4}}, "structure": {"cell": {"a": 4.443, "c": 6.955}, "sites": [["La", "1a", 0, 0, 0], ["Sc", "1b", 0, 0, 0.5], ["Pd", "2d", "1/3", "2/3", 0.3012], ["Zn", "2d", "1/3", "2/3", 0.6981]], "relaxed_in": "r²SCAN", "starting_structure": "a calculated one from the Alexandria database"}, "ground_state": {"method": "r²SCAN", "program": "our DFT code", "energy_above_hull_meV_per_atom": 27, "magnetic_order": "none"}, "run_times": {"this_property": ["Our DFT code, r²SCAN single point with Bader charges (6 atoms, 847 k-points): 19 s on 4 vCPUs (AMD EPYC)."]}}